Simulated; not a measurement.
{"formula": "HfI3", "space_group": "P6_3/mcm", "property": "orbital make-up of the electronic states", "method": {"name": "r²SCAN+rVV10, with Löwdin's projections of the states", "program": "our DFT code", "known_error": "In our tests on 61 crystals, our DFT code and VASP agreed within 0.05 eV on a centre and 1 point on a share nine times in ten, but another choice of orbitals often changes a share by 10 to 60% of itself, and typically moves a centre by 0.1 eV, or by 0.3 for an early metal's d and 0.7 for a metal's p."}, "notes": ["Our DFT code projects the states on free atoms' orbitals, made orthogonal by Löwdin's method, and our own script averages over energy, so counts and shares are approximate.", "A shell's centre is the mean energy of the middle 80% of its filled states, over all its element's atoms, and its marks are the means around their 10% and 90% points. Its count includes its share of the bonds, so a formally empty shell has one too.", "Energies are from the Fermi level, and states are counted down to −17 eV. A shell may have gaps between its marks, so its centre is a mean and needn't be a level. Weight in a distant band can pull a mark far out, and the centre too.", "Densities of states are of both spins, and are converged to about 5%, except beside narrow peaks and in dips. Those at the Fermi level are averaged over about 0.1 eV, so beside a steep edge they take in its tail.", "The rest of the states lies in shells that aren't named, such as most elements' outer s, or in no orbital, as between the atoms. Most metals' empty p shells aren't projected on, so their neighbours' counts and shares take in part of that weight.", "These states are calculated without spin–orbit coupling, which would split Hf 5d and I 5p."], "values": {"filled_shells": {"Hf 5d": {"electrons_per_atom": 2.9, "centre_eV": null, "lower_mark_eV": null, "upper_mark_eV": -0.9}, "I 5p": {"electrons_per_atom": 5.2, "centre_eV": -4.45, "lower_mark_eV": -6.0, "upper_mark_eV": -3.0}}, "states_at_the_fermi_level_per_eV_per_atom": 0.33, "mean_states_per_eV_per_atom_in_ranges_from_the_fermi_level": {"−1.5 to 0 eV": 0.12, "−0.3 to 0 eV": 0.14, "0 to 0.3 eV": 0.61, "0 to 1.5 eV": 0.75}, "shares_at_the_fermi_level_percent": {"Hf 5d": 72, "I 5p": 21, "the rest": 7}, "states_at_the_fermi_level_per_eV_per_atom_of_its_element": {"Hf 5d": 0.96, "I 5p": 0.094}}, "structure": {"cell": {"a": 7.306, "c": 6.419}, "sites": [["Hf", "2b", 0, 0, 0], ["I", "6g", 0.328, 0, 0.25]], "relaxed_in": "r²SCAN+rVV10", "starting_structure": "a calculated one from the Materials Project"}, "ground_state": {"method": "r²SCAN+rVV10", "program": "our DFT code", "energy_above_hull_meV_per_atom": 0, "magnetic_order": "none"}, "notes_on_the_results": {"notes": ["Part of Hf 5d lies far down, among the s bands, which pull its lower mark down to −10.3 eV, and can pull its centre too, which comes out at −4.21 eV, so neither is given as a value.", "Within 1.5 eV of the Fermi level the density of states, per eV and atom and averaged over about 0.1 eV, is highest (1.64) at +0.55 eV. It stays above half of that from +0.38 to +0.72 eV. Within 1.5 eV of the Fermi level it is lowest (0.089) at −0.30 eV."]}, "run_times": {"this_property": ["Our DFT code, r²SCAN+rVV10 single point with density of states (8 atoms, 6×6×6 k-mesh, 1,210-point k-mesh for the density of states): 26 s on 16 vCPUs (AMD EPYC)."]}}